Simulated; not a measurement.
{"formula": "Fr4NpF10", "space_group": "I4/m", "property": "effective masses", "method": {"name": "r²SCAN without spin–orbit coupling or phonons, as the bare bands' conductivity masses, averaged over each edge's carriers at 300 K", "program": "The DFT code and BoltzTraP2 26.3.1"}, "notes": ["A carrier's mass is the harmonic mean over directions.", "The distance to the next band is the least at one k-point, among the states within 0.1 eV of the edge.", "The masses are averaged over magnetic domains.", "A density-of-states mass is that of one band with both spins which would hold as many carriers.", "The moments are held in their order, which a real crystal may have lost at 300 K. Another order, even of nearly the same energy, can halve or double a heavy mass.", "Values are capped at 50 mₑ. A heavier mass is only rough, and the interpolation's noise can make it far too light.", "In reality an actinide's 5f bands are much changed by spin–orbit coupling and by correlation, which are left out, so the figures for any edge that is made of them are only a rough guide.", "Coordinates of k are in the reciprocal axes of the conventional cell.", "The remaining notes are on the crystal's structure and ground state.", "Nearly all the compounds of Fr from which the hull is built are copies of like elements' compounds, so a missing competing phase is likelier than usual.", "A partly filled 5f shell has several states in r²SCAN, and a calculation can end in one that is up to 0.1 eV per atom above the lowest, with another gap and another ranking of the magnetic orders.", "The ground state's moments on neptunium are the spins alone, without the orbital moments that spin–orbit coupling brings. The real moments on neptunium, and their order, may be quite different, or they may vanish.", "r²SCAN puts the filled 5f levels of neptunium too high and the empty ones too low, so the real gap may be much wider than r²SCAN's, as it was by 1.5 to 2 eV in our tests of three dioxides.", "With spin–orbit coupling a gap in r²SCAN is usually too narrow, so it needn't be nearer the real one than the gap without.", "r²SCAN can choose the wrong magnetic order, or give one to a crystal that really has none."], "caution": "Some of these results are doubtful; see the notes after them.", "values": {"electron_mass_mₑ": "over 50", "electron_masses_by_direction_mₑ": {"in the ab plane": "over 50", "along c": "over 50"}, "electron_density_of_states_mass_mₑ": 23, "effective_density_of_conduction_states_at_300_K_per_cm3": 2.8e+21, "conduction_bottom_at": "zone-boundary point k = (0.5, 0, 0.5)", "distance_to_the_next_conduction_band_of_its_spin_eV": 0.0, "distance_to_the_conduction_bottom_of_the_other_spin_eV": 0.79, "hole_mass_mₑ": "over 50", "hole_masses_by_direction_mₑ": {"in the ab plane": "over 50", "along c": "over 50"}, "hole_density_of_states_mass_mₑ": 46, "effective_density_of_valence_states_at_300_K_per_cm3": 7.8e+21, "valence_top_at": "zone-boundary point k = (0.5, 0.5, 0)", "distance_to_the_next_valence_band_of_its_spin_eV": 0.0, "distance_to_the_valence_top_of_the_other_spin_eV": 0.02}, "structure": {"cell": {"a": 10.389, "c": 6.904}, "sites": [["Fr", "8h", 0.1966, 0.4046, 0], ["Np", "2a", 0, 0, 0], ["F", "4d", 0, 0.5, 0.25], ["F", "16i", 0.078, 0.1471, 0.1779]], "relaxed_in": "r²SCAN", "starting_structure": "a guess, made by putting other elements into another crystal's structure, with its cell estimated from like compounds, by learned potentials and a fit to DFT's volumes"}, "ground_state": {"method": "r²SCAN", "program": "dft", "energy_above_hull_meV_per_atom": 0, "magnetic_order": "ferromagnetic", "kind_of_order_is_decided_in_this_method": false}, "notes_on_the_results": {"notes": ["The conduction band comes within 0.02 eV of its bottom at a point near k = (0, 0, 0.58) too.", "Electrons, whose edge lies at the zone-boundary point k = (0.5, 0, 0.5): 490 mₑ in the ab plane and 290 along c, with a harmonic mean of 400. Their band comes within 0.02 eV of that edge at a point near k = (0, 0, 0.58), where the gap counts as direct. Their density-of-states mass, that of one band with both spins which would hold as many carriers as all their valleys do, is 23.3 mₑ. At the edge's own wavevector, the next band of its spin lies 0.02 eV higher. Among the states within 0.1 eV of the edge, that vertical distance falls to zero. The other spin's edge lies about 0.79 eV higher.", "The valence band comes within 0.02 eV of its top at a point near k = (0, 0, 0.58) too.", "Holes, whose edge lies at the zone-boundary point k = (0.5, 0.5, 0): 370 mₑ in the ab plane and 240 along c, with a harmonic mean of 310. Their band comes within 0.02 eV of that edge at a point near k = (0, 0, 0.58), where the gap counts as direct. Their density-of-states mass, that of one band with both spins which would hold as many carriers as all their valleys do, is 45.8 mₑ. At the edge's own wavevector, the next band of its spin lies 0.01 eV lower. Among the states within 0.1 eV of the edge, that vertical distance falls to zero. The other spin's edge lies about 0.02 eV lower.", "HSE06 puts the conduction bottom at Γ, so the electrons' masses may differ from these.", "HSE06 puts the valence top at Γ, so the holes' masses may differ from these.", "The gap of these bands, 0.53 eV, is well under HSE06's, 1.75, so their edges may be other states than the real ones, or have other shapes.", "The interpolation failed our checks on a uniform k-mesh of 144 points, so these masses are from one of 384, with any finer points near the band edges.", "A check of the slopes at some points suggests that the interpolation makes the holes about 10% too heavy.", "The remaining notes are on the crystal's structure and ground state.", "The magnetic order is undecided, since the lowest states are too close to rank with confidence."], "on_the_method": {"known_error": "We have no test on magnets or on bands as narrow as its electrons' and holes', whose masses depend strongly on the functional, and whose real carriers often hop as small polarons."}}, "run_times": {"this_property": ["r²SCAN single point with band energies, 10 runs (15 atoms, 108 k-points, spin-polarised): from 90 s (bands at 46 k-points) to 4.3 min (bands at 320 k-points) on 16 vCPUs (Intel Xeon), summing to 29 min.", "BoltzTraP2, band interpolation and Boltzmann transport, 2 runs (15 atoms, 16 bands): 4 s (120 irreducible k-points) and 5 s (46 irreducible k-points) on 4 vCPUs (AMD EPYC).", "Together these used 7.7 vCPU-hours."]}}